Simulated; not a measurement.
{"property": "core-level binding energies and their shifts (XPS)", "surface": "hydroxylated MgO(111), with 13.1 bridging OH per nm²", "species": "InMe3 (trimethylindium), adsorbed whole. Its In is bonded to 1 O of the surface.", "structure_from": "r²SCAN+rVV10 in our DFT code relaxed it, after a search with a learned potential. It's the lowest structure found in which the adsorbate stays whole, and its reactions, which may lead lower, weren't searched for. In that functional it lies at -1.16 eV from the clean slab and the free adsorbate.", "series": ["Core levels after adsorption of the compounds MMe3 on hydroxylated MgO(111), with 13.1 bridging OH per nm², changing the central atom M", "Core levels after adsorption of InMe3 on hydroxylated crystalline oxides, changing the oxide"], "slab": "The slab was cut from the bulk crystal, with 3 layers of Mg, of which the lowest is held. Both its outer planes are of OH. Here its cell has 33 H, 48 O, 36 Mg, In and 3 C in all, on 0.91 nm², which makes 1.09 of the added species per nm².", "definition": "A binding energy is the energy that takes one electron out of that atom's core shell, with the other electrons relaxed and the nuclei held, as in the main line of an X-ray photoelectron spectrum (XPS). It counts from the clean face's vacuum level, with the substrate's own lines held where they are on the clean face, as spectra are aligned in practice. A measured spectrum counts from the sample's Fermi level, and so lies several eV lower, so it's the distances between the lines here, the substrate's included, that compare with one. A shift is this line less the other, so that a positive one is a higher binding energy. Its initial-state part is the change in the depth of the shell's Kohn–Sham level without a hole, and its final-state part is the rest, which is negative where the hole is better screened. Satellites, multiplets and vibrations are left out.", "method": "Plane-wave PAW DFT in VASP 6.6.1, in r²SCAN, HSE06 and PBEsol, all on that one structure, with a cutoff of 450 eV, real-space projectors, Gaussian smearing of 0.05 eV, the Γ point, and the Coulomb kernel cut off across the vacuum. The PAW files are H, O, Mg_GW, In_d and C. Each energy is the difference of two self-consistent total energies, with and without the hole (ΔSCF). The hole is spherical and has no spin, and the rest of the core is frozen. The runs have no spin. The electron leaves the slab. Our own classical correction turns the thin slab, with a hole in every cell, into a thick solid with one hole. It treats the hole as a charge in a layered dielectric (after Komsa and Pasquarello, Phys. Rev. Lett. 110, 095505, 2013), whose permittivity is the slab's own answer to a field in r²SCAN. With a hole the bands' fillings are held, with few or no empty bands, so VASP's warnings of too few bands and of their order are expected. The energy is minimised until a step gains under 3 meV, or for at most 16 steps (twice, if those still gain over 30), in PBEsol from the ground state's orbitals, and then in each other functional from the last one's. That aims at the state which grows out of the ground state, though where the hole pulls an empty level down, electrons can drift into it. Charges are Bader's, from critic2, and count the hole's own. They're only a rough guide to a shift, since a hole makes its atom's basin swell, and the border between two atoms of one element moves easily. So a species' gain of Bader electrons overstates what the hole draws from the slab, most of all where its atom is bonded to the surface. A bond here is a distance within about 0.4 Å of the sum of two covalent radii.", "scale": "The calculation gives only differences, so each functional is made to match one measured line of each element, which no shift depends on: In 3d5/2 at 443.9 eV from the Fermi level in indium (as given by the X-Ray Data Booklet), with HSE06 made to match r²SCAN on InMe3 gas instead; C 1s at 290.84 eV in CH4 gas (as given by Wang and Chong, 2025); O 1s at 539.9 eV in H2O gas (as given by Ozaki et al., 2016); Mg 2p3/2 at 49.5 eV from the Fermi level in magnesium (as given by the X-Ray Data Booklet), with HSE06 made to match r²SCAN on MgCp2 gas instead. ", "known_errors": "Our lab check was on OH, water and small molecules on oxides, half of them on TiO₂. r²SCAN missed 14 measured shifts between two lines of one element in one sample by 0.30 eV on average, or 11% of their mean size (HSE06 by 0.31 eV and PBEsol by 0.29 eV), and by 1.1 at most, and had the right sign in 14 of the 14 of 0.2 eV or more. It missed 4 distances between lines of unlike elements by 0.34 eV on average, or 0.16% (HSE06 by 0.26 eV and PBEsol by 0.53 eV), and by 0.5 at most. That met our own marks. It had no case like this one, with such a species on this sort of substrate, so these values' errors may be larger. The scale of In and Mg is set in a metallic crystal, and carries over to other materials less well. On such scales r²SCAN's binding energies of gases were off from measurements by -0.1 to +0.1 eV for Sn, -1.2 to -0.3 eV for Ti, -1.1 to -0.3 eV for Cr, +0.3 to +0.4 eV for Fe and +0.2 to +0.9 eV for Co (at most 0.3%), and no other element was tested. A distance between such a line and another element's has that error too, and shifts between like compounds should be surer. On the molecules by which we chose the PAW files, r²SCAN's shifts differed on average from those of all-electron PySCF, whose whole core relaxes, by 0.04 eV for In (2%; 3 molecules; 0.08 eV in the final-state part alone), 0.05 eV for C (1%; 10 molecules; 0.03 eV in the final-state part alone), 0.03 eV for O (2%; 8 molecules; 0.05 eV in the final-state part alone) and 0.29 eV for Mg (12%; 4 molecules; 0.07 eV in the final-state part alone). In tests on a few insulators and semiconductors, a line moved by 0.03 eV on average and 0.16 at most with the holes twice as far apart, at the same coverage (21 holes, in PBEsol); by 0.03 eV on average and 0.10 at most with a thicker slab (9 holes, in PBEsol); by 0.01 eV on average and 0.08 at most with a finer k-mesh (15 holes, in PBEsol); by 0.03 eV on average and 0.13 at most with a cutoff of 600 eV and exact projectors (9 holes, in r²SCAN). Between our thin slabs of one compound, the distance of the substrate's own lines from each other varies by up to about 0.4 eV (0.7 in SrTiO₃). No shift of a surface species from a free molecule was checked against measurements, and such a one also has the error of the face's vacuum level. The lines are for this coverage, and include the field of the species in the other cells. In three PBEsol tests outside metals, a quarter of the coverage moved a line by 0.14 to 0.37 eV, or 14 to 27% of the species' change to the vacuum level. A line also depends on its structure: bonds 0.02 Å shorter moved one molecule's Hf 4f by 0.22 eV.", "substrate": {"about": "Its own lines are of a hole on one atom near the clean slab's middle, which is only 3 Å under its outermost atoms, moved by their initial-state shifts to the mean of that element's atoms there.", "binding_energy_eV": {"Mg 2p3/2": {"r²SCAN": 51.51, "HSE06": 51.55, "PBEsol": 51.35}, "O 1s": {"r²SCAN": 532.23, "HSE06": 532.09, "PBEsol": 532.36}}, "electronic_permittivity_in_the_slab's_middle_in_r²SCAN": 2.9, "change_of_the_vacuum_level_from_the_clean_face's_in_r²SCAN_eV": 1.53}, "lines": [{"line": "In 3d5/2", "atom": "In1", "which_is": "In in InMe3, bonded to 3 C, and to O of the surface", "atoms_like_it_with_itself": 1, "bond_lengths_ang": {"C": [2.2, 2.2, 2.2], "surface O": [2.28]}, "height_over_the_clean_face's_outermost_heavy_atom_ang": 2.5, "binding_energy_eV": {"r²SCAN": 447.26, "HSE06": 447.23, "PBEsol": 447.23}, "shifts": [{"from": "free InMe3's In bonded to 3 C", "eV": {"r²SCAN": -3.24, "HSE06": -3.26, "PBEsol": -3.27}, "initial-state_part_in_r²SCAN_eV": -2.26, "final-state_part_in_r²SCAN_eV": -0.98}], "in_r²SCAN": {"bader_charge_without_and_with_the_hole_e": [1.31, 1.67], "species'_gain_of_bader_electrons_with_the_hole": 0.14, "correction_for_the_hole's_images_already_included_eV": 3.53}}, {"line": "C 1s", "atom": "C2", "which_is": "C in InMe3, bonded to 3 H and In", "atoms_like_it_with_itself": 3, "bond_lengths_ang": {"H": [1.09, 1.09, 1.09], "In": [2.2]}, "height_over_the_clean_face's_outermost_heavy_atom_ang": 3.0, "binding_energy_eV": {"r²SCAN": 286.9, "HSE06": 286.91, "PBEsol": 287.0}, "shifts": [{"from": "free InMe3's C bonded to 3 H and In", "eV": {"r²SCAN": -2.45, "HSE06": -2.48, "PBEsol": -2.47}, "initial-state_part_in_r²SCAN_eV": -1.6, "final-state_part_in_r²SCAN_eV": -0.85}], "in_r²SCAN": {"bader_charge_without_and_with_the_hole_e": [-0.37, -1.19], "species'_gain_of_bader_electrons_with_the_hole": 0.1, "range_of_the_like_atoms'_initial-state_shifts_from_this_one_eV": [-0.13, 0.0], "correction_for_the_hole's_images_already_included_eV": 3.59}}, {"line": "O 1s", "atom": "O3", "which_is": "surface O bonded to H and 3 Mg, and to In of the species", "atoms_like_it_with_itself": 1, "bond_lengths_ang": {"H": [0.97], "Mg": [2.15, 2.17, 2.21], "species In": [2.28]}, "hydrogen_bonds": ["donated to O, 2.17 Å from the H", "donated to O, 2.10 Å from the H"], "height_over_the_clean_face's_outermost_heavy_atom_ang": 0.2, "binding_energy_eV": {"r²SCAN": 534.34, "HSE06": 534.23, "PBEsol": 534.3}, "shifts": [{"from": "the substrate's own line", "eV": {"r²SCAN": 2.11, "HSE06": 2.15, "PBEsol": 1.94}, "initial-state_part_in_r²SCAN_eV": 1.92, "final-state_part_in_r²SCAN_eV": 0.19}], "in_r²SCAN": {"bader_charge_without_and_with_the_hole_e": [-1.46, -0.94], "correction_for_the_hole's_images_already_included_eV": 3.28}}], "agreement_of_the_functionals": {"shifts_whose_sign_they_agree_on": 3, "shifts_whose_sign_they_disagree_on": 0, "their_mean_span": "0.09 eV, or 3% of the shifts' mean size"}, "clean_face's_top_atoms'_binding_energies_in_r²SCAN_eV": ["O bonded to H and 3 Mg, 0.0 Å deep: 534.41", "O bonded to 6 Mg, 2.3 Å deep: 532.23"], "structure": {"about": "In Å, with z along the outward normal. The atoms with lines are numbered, and the rest of the species and the slab's nearest atoms follow.", "cell_ang": [[10.276, 0.0, 0.0], [-5.138, 8.899, 0.0], [0.0, 0.0, 23.0]], "atoms": ["In1 0.00 0.00 0.00", "C2 2.06 0.57 0.54", "O3 -0.27 0.38 -2.23", "C -0.58 -2.05 0.55", "H -0.76 -2.02 1.63", "H 0.19 -2.80 0.38", "H -1.51 -2.38 0.08", "C -1.53 1.47 0.60", "H -2.54 1.07 0.47", "H -1.47 2.42 0.06", "H -1.41 1.70 1.66", "H 2.22 0.24 1.57", "H 2.85 0.13 -0.07", "H 2.19 1.65 0.53", "H -0.79 1.17 -2.00", "H -0.25 -2.61 -1.54", "H 2.32 -1.15 -1.51", "H 2.30 1.69 -1.53", "H -2.87 1.78 -1.52", "Mg 0.67 1.79 -3.56", "Mg -1.98 0.26 -3.57", "Mg 0.62 -1.17 -3.53", "H -0.13 3.34 -1.52", "H -2.73 -1.14 -1.52", "H -5.39 0.33 -1.51", "H 2.38 4.75 -1.51", "O 2.30 -1.16 -2.47", "O -0.23 3.22 -2.46", "O -2.75 1.76 -2.47", "O -0.23 -2.63 -2.49", "O -1.08 1.77 -4.72", "O 2.35 1.78 -2.48", "O -2.80 -1.19 -2.47", "O 1.47 0.30 -4.74", "O -1.08 -1.17 -4.74", "H 2.32 -4.15 -1.50", "O -5.36 0.30 -2.46", "O 2.33 4.74 -2.46"]}, "run_times": ["the ground state of a slab in VASP, in PBEsol and then r²SCAN and then HSE06, with its answer to a field (121 atoms): 526 s on 16 vCPUs (AMD EPYC).", "a core hole of a slab in VASP, in PBEsol and then r²SCAN and then HSE06, 3 runs (121 atoms): 270 to 434 s each on 16 vCPUs (AMD EPYC)."]}